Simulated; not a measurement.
{"formula": "Th3Al2", "space_group": "P4/mbm", "property": "optical response and colour of a metal", "method": {"name": "r²SCAN", "program": "dft", "known_error": "In our tests on 21 metals, its reflectance near 633 nm missed the measured one by 4 percentage points in the median, but by 19 to 28 in copper, TiN and AuAl₂, and in an earlier test by 38 in VN."}, "notes": ["The spectrum is that of independent particles, without local fields or spin–orbit coupling. The free electrons' damping isn't calculated, but taken as 0.1 eV. The transitions between bands are smeared by 0.1 eV, and their lifetimes, which would smooth peaks and dips, are left out.", "A reflectance is a flat surface's at normal incidence, and the colour is that of its mirror reflection in daylight. They and ε are means over polarisations. The film is free-standing and has that mean ε, and the sunlight is AM1.5G. The sphere is far smaller than the wavelength, and a value for a range is a mean over photon energy. The dip is the lowest clear local minimum from 390 to 750 nm, and its place is only rough.", "The lowest plasmon is taken as the first energy at which ε₁ rises through zero with an ε₂ under 2, or under 5 if that zero is sharp. The strongest peak of energy loss can lie far higher. Over 8 eV ε₁ often grazes zero, so the plasmon can be many eV wide, and another zero could have counted. Its energy hasn't been tested against measurement.", "The remaining notes are on the crystal's structure and ground state.", "A real form can lie above another if it is made at high pressure or temperature. DFT can also misrank two forms, as r²SCAN puts rutile above anatase, and hcp Co above bcc."], "caution": "The crystal's structure or ground state is in some doubt; see the notes after the results.", "structure": {"cell": {"a": 8.6, "c": 3.721}, "sites": [["Th", "2a", 0, 0, 0], ["Th", "4h", 0.1819, 0.6819, 0.5], ["Al", "4g", 0.3879, 0.8879, 0]], "relaxed_in": "r²SCAN", "starting_structure": "a calculated one from the Materials Project"}, "values": {"unscreened_plasma_energy_of_free_electrons_eV": 3.8, "least_unscreened_plasma_energy_over_polarisations_eV": 2.65, "polarisation_of_plasmon_and_onset": "along c", "lowest_plasmon_eV": 13.75, "interband_onset_eV": null, "reflectance_percent": {"450 nm": 72, "550 nm": 69, "633 nm": 69, "650 nm": 69}, "permittivity_at_633_nm": {"ε1": -13, "ε2": 28}, "dip_in_reflectance": {"wavelength_nm": 580, "reflectance_percent": 67}, "interband_ε2": {"0.5 eV": 108, "0.75 eV": 75, "1 eV": 54, "1.25 eV": 47, "1.5 eV": 37, "2 eV": 27, "3 eV": 9.9, "5 eV": 6.2}, "plasmonic_quality_−ε1/ε2_at_633_nm": 0.46, "colour_CIELAB": {"L*": 86, "a*": 0, "b*": -2, "C*": 2}, "sunlight_absorbed_by_an_opaque_piece_percent": 30, "daylight_through_a_10_nm_film_percent": 15, "width_of_hyperbolic_range_eV": 0.0, "absorption_of_a_small_sphere_in_water_um2_per_um3": {"400 to 700 nm": 11, "700 to 1350 nm": 3.2}, "mean_interband_ε2_from_800_to_2500_nm": 60}, "ground_state": {"method": "r²SCAN", "program": "dft", "energy_above_hull_meV_per_atom": 54, "magnetic_order": "none"}, "notes_on_the_results": {"notes": ["The free electrons' plasma energy is 3.80 eV (2.6 across c and 5.4 along c). The plasmon is given for light polarised along c, where the crystal conducts best. With the transitions between bands, the lowest plasmon lies at 13.75 eV, where that polarisation's ε₁ rises through zero and ε₂, with the free electrons' part, is 0.31.", "For light polarised along c, the ε₂ of the transitions between bands is already over 1 at 0.3 eV, the lowest energy that is looked at, so no onset is given. A clear window, in which it stays under 1 just above the plasmon, is looked for only where the plasmon lies under 5 eV.", "At 633 nm, depending on the polarisation, it reflects 65% across c and 75% along c, a contrast of 10 points.", "The absorption of a small sphere of it in water has no strong, clear peak between 0.5 and 5 eV, but rises to 83 μm² per μm³ by 5 eV. The sphere's plasmon needs ε₁ near −3.5 and a small ε₂.", "The remaining notes are on the crystal's structure and ground state.", "Another structure of this formula, one built by analogy with a form of Zr₃Al₂, in space group P4_2/mnm, lies 18 meV per atom below the crystal."]}, "run_times": {"this_property": ["r²SCAN single point with independent-particle optics (10 atoms, 216 k-points, 148 empty bands): 26 min on 4 vCPUs (AMD EPYC)."]}}